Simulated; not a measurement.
{"material": "amorphous Bi₆₃Ti₂₄Ge₁₃ oxide", "family": "optical oxide films and glasses", "design": {"base": "Bi", "second": "Ge", "second_percent": 13, "third": "Ti", "third_percent": 24, "fourth": null, "fourth_percent": 0}, "nominal_atomic_percent": {"Bi": 23.46, "Ge": 4.84, "O": 62.76, "Ti": 8.94}, "method": "The learned potential PET-MAD-S 1.6 cooled 6 melts of about 102 atoms (starting temperature 3700 to 4000 K) at 82 to 88 K/ps, with its pressure corrected to DFT's, to 45% of their starting temperature, and then to 300 K in a few ps. r²SCAN+rVV10 then relaxed each glass's atoms and volume at 0 K. Springs kept the hot anions from pairing. So fast a quench leaves more disorder than a real glass has, and the composition may really crystallise or unmix. VASP then calculated the cells in r²SCAN+rVV10 at one k-point, without spin. A cell counts as relaxed if no force is over 0.15 eV/Å. A learned potential proposes how the ions follow a strain or a field, and directions in which it slides are pinned. That can leave one cell's modulus a fifth too high. The moduli are Voigt's averages, an upper bound. Neighbours are counted within 1.32 times the cation's usual distance to its three nearest anions, and their means are over the cations. The mean bond length averages each kind of bond's median. The formation energy is from the elements' crystals and molecules, whose runs had their own cutoff and k-meshes, with no correction. The electrons' responses are plain r²SCAN's. ε∞ and the Born charges are from our DFT code, by perturbation theory on a 3×3×3 mesh, and the ions' part of κ from its r²SCAN+rVV10 forces at one k-point. For the charges and the ions' part, our DFT code first relaxed each cell's atoms and volume again, in r²SCAN+rVV10. ε∞, the other values and any relaxed structure shown are of the cells as VASP had relaxed them. The spectrum is VASP's, of independent electrons on a 2×2×2 mesh, with the empty bands raised by HSE06's shift. Tauc's line is fitted where α is 30,000 to 200,000 per cm, and no gap is given where it ends well below the cells' lowest transitions. The index is at 633 nm, from our DFT code's ε∞, with that spectrum's dispersion.", "check_against_measurements": {"summary": "Against measurements on dense films and bulk glasses of oxides and oxynitrides, this method's mean error, and its root-mean-square error in a change, were: density 1% low and 5% (45 cases); Young's modulus 18% low and 21% (29 cases); index 1% high and 3% (34 cases); dielectric constant κ 3% low and 37% (76 cases); Tauc gap 13% low and 23% (31 cases, and 1 with no value). Over amorphous materials of all sorts, they were 1% high and 2% for 50 bond lengths, and 1% high and 13% for 53 coordination numbers. No formation energy or thermal conductivity was compared. Those cases had ε∞, the Born charges and the forces from VASP, so the index and κ with our DFT code's haven't been compared with measurements.", "properties": {"density": {"bar": "met", "least_change_taken_as_resolved": "12%"}, "Young's modulus": {"bar": "missed, with an error in a change of 21% (23% among films), against a bar of 11% and 64% for predicting no change", "least_change_taken_as_resolved": "26%"}, "refractive index": {"bar": "missed, with an error in a change of 4.1% among films, against a bar of 3.5% and 19% for predicting no change", "least_change_taken_as_resolved": "7%"}, "dielectric constant κ": {"bar": "missed, with an error in a change of 37% (45% among films), against a bar of 15% and 90% for predicting no change", "least_change_taken_as_resolved": "57%"}, "Tauc gap": {"bar": "missed, with an error in a change of 23%, against a bar of 9% and 39% for predicting no change", "least_change_taken_as_resolved": "26%"}, "mean bond length": {"bar": "missed, with an error in a change of 2.7% among films, against a bar of 2% and 22% for predicting no change", "least_change_taken_as_resolved": "4%"}, "mean coordination number": {"bar": "missed, with an error in a change of 13% (15% among films), against a bar of 10% and 69% for predicting no change", "least_change_taken_as_resolved": "17%"}}}, "density_g_per_cm3": {"mean": 7.164, "standard_error": 0.08, "cells": 6}, "youngs_modulus_gpa": {"mean": 60.327, "standard_error": 3.279, "cells": 6}, "refractive_index": {"mean": 2.305, "standard_error": 0.022, "cells": 4}, "static_dielectric_constant": {"mean": 27.517, "standard_error": 1.248, "cells": 4}, "tauc_gap_ev": {"mean": 3.552, "standard_error": 0.03, "cells": 4}, "mean_coordination": {"mean": 5.289, "standard_error": 0.049, "cells": 6}, "mean_bond_length_angstrom": {"mean": 2.165, "standard_error": 0.005, "cells": 6}, "formation_energy_ev_per_atom": {"mean": -1.919, "standard_error": 0.004, "cells": 6}, "reuss_lower_bound_on_youngs_modulus_gpa": 55.052, "neighbours": {"Bi": {"O": {"number": 5.535, "median_distance_angstrom": 2.322}}, "Ge": {"O": {"number": 4.333, "median_distance_angstrom": 1.776}}, "O": {"Bi": {"number": 2.076, "median_distance_angstrom": 2.322}, "Ge": {"number": 0.339, "median_distance_angstrom": 1.776}, "Ti": {"number": 0.727, "median_distance_angstrom": 1.897}}, "Ti": {"O": {"number": 5.167, "median_distance_angstrom": 1.897}}}, "spectrum": {"note": "Near and below the gap it includes the defect states that so fast a quench leaves.", "photon_energy_ev": [2.6, 3.1, 3.6, 4.1, 4.6, 5.1, 5.6, 6.1, 6.6], "epsilon_2": [0.0, 0.0, 0.037, 0.96, 2.7, 4.288, 5.702, 6.253, 6.528]}, "notes_on_the_results": {"remarks": ["HSE06's highest filled and lowest empty levels at Γ, which may be a defect's, lie 3.60, 3.47, 3.49, 3.54 eV apart in the cells. It puts the six levels on each side of the gap 0.83 eV further apart, on average, than r²SCAN does.", "Tauc's line is fitted to the cells' mean r²SCAN spectrum of independent electrons, raised by that much, where α is 30,000 to 200,000 cm⁻¹. α first reaches 10,000 cm⁻¹ at 3.75 eV and 100,000 cm⁻¹ at 4.20 eV.", "The cells' own indices are 2.355, 2.328, 2.272, 2.263, and those cells' mean density is 7.108 g/cm³."]}, "run_times": ["r²SCAN response to a field in our DFT code, 8 runs (102 atoms): 34 to 42 s each on one H100.", "r²SCAN+rVV10 relaxation in our DFT code, 4 runs (102 atoms): 81 to 450 s each on 8 vCPUs (AMD EPYC, Intel Xeon).", "r²SCAN+rVV10 force constants in our DFT code, along moves proposed by the learned potential PET-MAD-S 1.6, 4 runs (102 atoms): 154 to 238 s each on 8 vCPUs (AMD EPYC, Intel Xeon)."]}